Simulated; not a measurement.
{"formula": "KTl3Th2Te6", "space_group": "C2/m", "property": "relaxed structure and formation energy", "method": {"name": "r²SCAN+rVV10", "program": "our DFT code"}, "notes": ["A learned potential took the relaxation's first steps, and DFT finished it. No distortion of lower symmetry was looked for, except any that an order of spins or orbitals brings, so the crystal may be unstable against one.", "The values with spin–orbit coupling rest on a further run, with no atom moved. All the others leave it out. In our tests on ThN and ThTe, the coupling raised the formation energy by 0.01 eV per atom in our DFT code, but by 0.06 and 0.03 in VASP.", "The hull is built from a list of measured and predicted phases of these elements, in the same method. Most of those were relaxed by a learned potential and then loosely by DFT, which in a few left the potential's cell as it was.", "In our tests the cohesive energies of Th to Cm missed by up to 1 eV per atom.", "Without spin–orbit coupling, which lowers free atoms of Tl, Pb, Bi and Po, the cohesive energy is too high.", "A label such as Tl1 counts that element's sites, in the structure's order.", "The formation energy is relative to bcc K, hcp Tl, fcc Th and trigonal Te.", "Our list of phases has no other structure of this formula, so none was compared.", "Thorium has no stable isotope, so this crystal is radioactive.", "Without spin–orbit coupling, a narrow gap in r²SCAN+rVV10 of a compound of Sb, Te, Hg or Tl can be too wide as well as too narrow."], "values": {"formation_energy_eV_per_atom": -1.014, "energy_above_hull_meV_per_atom": 49, "cohesive_energy_eV_per_atom": 3.99, "band_gap_eV": 1.04, "gap_is_direct": false, "least_direct_gap_eV": 1.16, "density_g_per_cm3": 6.96, "volume_Å3_per_atom": 37.44, "magnetic_order": "none", "formation_energy_with_spin_orbit_eV_per_atom": -0.978, "band_gap_with_spin_orbit_eV": 0.98, "least_direct_gap_with_spin_orbit_eV": 1.1, "dimensions_of_bonding": 3, "is_polar": false, "nearest_neighbours_Å": {"Th–Te": 2.97, "Tl–Te": 3.34, "K–Te": 3.39}, "neighbours": {"K": "6 Te (4 at 3.39 and 2 at 3.55 Å) [KTe₆ octahedron, angles 83 to 97°]", "Tl1": "6 Te (4 at 3.34 and 2 at 3.51 Å) [TlTe₆ octahedron, angles 79 to 101°]", "Tl2": "6 Te at 3.43 to 3.57 Å [TlTe₆ octahedron, angles 79 to 98°]", "Th": "6 Te at 2.97 to 3.24 Å [ThTe₆ octahedron, angles 85 to 97°]", "Te1": "3 Th (2 at 3.21 and 1 at 3.24 Å) and 3 Tl (1 at 3.51 and 2 at 3.57 Å)", "Te2": "2 Th at 3.15 Å, 3 Tl (1 at 3.43 and 2 at 3.53 Å) and 1 K at 3.55 Å", "Te3": "1 Th at 2.97 Å, 3 Tl (2 at 3.34 and 1 at 3.47 Å) and 2 K at 3.39 Å"}, "lowest_mixture_of_other_formulas": [{"formula": "Tl2ThTe3", "space_group": "C2/m", "share_of_atoms": 0.75, "formation_energy_eV_per_atom": -0.927, "structure_is_from": "Alexandria"}, {"formula": "K2ThTe3", "space_group": "C2/m", "share_of_atoms": 0.25, "formation_energy_eV_per_atom": -1.471, "structure_is_by_analogy": true}], "energy_above_that_mixture_meV_per_atom": 49}, "structure": {"cell": {"a": 20.875, "b": 4.595, "c": 9.721, "beta": 105.49}, "sites": [["K", "2a", 0, 0, 0], ["Tl", "2c", 0, 0, 0.5], ["Tl", "4i", 0.3461, 0, 0.1726], ["Th", "4i", 0.3344, 0, 0.6742], ["Te", "4i", 0.1737, 0, 0.5608], ["Te", "4i", 0.1766, 0, 0.1121], ["Te", "4i", 0.4816, 0, 0.7362]], "relaxed_in": "r²SCAN+rVV10", "before_relaxation": {"source": "a calculated one from the Alexandria database", "space_group": "C2/m", "cell": {"a": 21.11, "b": 4.637, "c": 9.865, "beta": 105.39}, "sites": [["K", "2a", 0, 0, 0], ["Tl", "2c", 0, 0, 0.5], ["Tl", "4i", 0.3447, 0, 0.1698], ["Th", "4i", 0.3341, 0, 0.6713], ["Te", "4i", 0.1744, 0, 0.5595], ["Te", "4i", 0.1771, 0, 0.1188], ["Te", "4i", 0.4801, 0, 0.7345]]}}, "notes_on_the_results": {"notes": ["Through its 6 Te, Tl1 shares edges with 6 Tl and 4 Th, and corners with 2 Th. Through its 6 Te, Tl2 shares edges with 6 Tl and 4 Th, and corners with 5 Th. Through its 6 Te, Th shares edges with 6 Tl and 4 Th, and corners with 6 Tl. That count leaves out K.", "No moments survive from a start with parallel spins.", "The band gap is indirect, from the zone-boundary point k = (1, 0, −0.5) to the zone-boundary point k = (1, 0, 0). The least direct gap lies at the zone-boundary point k = (1, 0, −0.5). Here k is in the reciprocal axes of the conventional cell."], "on_the_method": {"known_error": "On compounds with a large volume per atom in our tests, it missed measured formation enthalpies by 0.06 eV per atom and volumes by 1.7% on average. Its competing phases and elements may have used any of our builds. Put on one zero, their energies agreed within 0.13 meV per atom in nine of ten, but about one magnetic run in fifty ended in another state."}}, "run_times": {"relaxation_and_ground_state": ["The learned potential PET-MAD, first guess at the structure, which DFT may not use (12 atoms): 11 s on 4 vCPUs (AMD EPYC).", "Our DFT code, r²SCAN+rVV10 single point, 2 runs (12 atoms): 16 s (15 k-points) and 28 s (24 k-points, spin-polarised) on 4 vCPUs (Intel Xeon).", "Our DFT code, r²SCAN+rVV10 relaxation, 2 runs (12 atoms): 20 s (24 k-points, 7 steps) and 22 s (96 k-points, 2 steps) on 16 vCPUs (Intel Xeon).", "Our DFT code, r²SCAN+rVV10 single point with band energies, 2 runs (12 atoms, 24 k-points): 9 s (bands at 34 k-points) and 22 s (bands at 75 k-points) on 16 vCPUs (Intel Xeon).", "Our DFT code, r²SCAN+rVV10+SOC single point with band energies (12 atoms, 15 k-points, bands at 11 k-points): 21 s on 16 vCPUs (Intel Xeon).", "Together these used 29 vCPU-minutes."]}}